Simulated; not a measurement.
{"formula": "LiUGeO5", "space_group": "C2/c", "property": "orbital make-up of the electronic states", "method": {"name": "r²SCAN+U (U = 1 eV on uranium), with Löwdin's projections of the states", "program": "dft", "known_error": "We haven't tested it with a U on an f shell, and without a U another choice of orbitals often changes a share by 10 to 60% of itself, and typically moves a centre by 0.1 eV, or by 0.3 for an early metal's d and 0.7 for a metal's p."}, "notes": ["The DFT code projects the states on free atoms' orbitals, made orthogonal by Löwdin's method, and our own script averages over energy, so counts and shares are approximate.", "A shell's centre is the mean energy of the middle 80% of its filled states, over all its element's atoms, and its marks are the means around their 10% and 90% points. Its count includes its share of the bonds, so a formally empty shell has one too.", "What a shell has below the lowest energy that is counted, as in the 2s bands of N, O and F, is left out, so its count can be short.", "Energies are from the valence-band top, and states are counted down to −12 eV, or −17 for Ge 4s. A shell may have gaps between its marks, so its centre is a mean and needn't be a level. Weight in a distant band can pull a mark far out, and the centre too.", "The U lowers the filled states of the shell that it acts on and raises the empty ones, so these figures depend on its size.", "In reality the 5f states of U are much changed by spin–orbit coupling and by correlation, which are left out, so their figures are only a rough guide.", "The shares of the highest filled and the lowest empty state are means over any states that are degenerate with them. Those within 0.3 eV can differ, since a flatter band nearby can outweigh that state.", "The rest of the states lies in shells that aren't named, such as most elements' outer s, or in no orbital, as between the atoms. Most metals' empty p shells aren't projected on, so their neighbours' counts and shares take in part of that weight.", "The d shell of U is wide enough to take in part of the neighbours' states, so its weight in the filled states can be too high.", "The remaining notes are on the crystal's structure and ground state.", "The ground state's moments on uranium are the spins alone, without the orbital moments that spin–orbit coupling brings. The real moments on uranium, and their order, may be quite different, or they may vanish.", "In our tests on UO₂, CeO₂ and CeF₃, the gap in r²SCAN+U was about 1 to 3 eV too narrow (against the measured gaps in Chen and Kaltsoyannis, J. Phys. Chem. C 126, 11426, 2022; Lukens et al., Chemical Science, 2023; and Itoh et al., Journal of Luminescence, 2009).", "With spin–orbit coupling a gap in r²SCAN+U is usually too narrow, so it needn't be nearer the real one than the gap without.", "r²SCAN+U can choose the wrong magnetic order, or give one to a crystal that really has none."], "caution": "The crystal's structure or ground state is in some doubt; see the notes after the results.", "structure": {"cell": {"a": 6.239, "b": 9.812, "c": 7.852, "beta": 113.12}, "sites": [["Li", "4e", 0, 0.2845, 0.25], ["U", "4a", 0, 0, 0], ["Ge", "4e", 0, 0.7074, 0.25], ["O", "4e", 0, 0.0851, 0.25], ["O", "8f", 0.16, 0.1869, 0.66], ["O", "8f", 0.1762, 0.3998, 0.9285]], "relaxed_in": "r²SCAN+U (U = 1 eV on uranium)", "starting_structure": "a calculated one from the Alexandria database"}, "values": {"filled_shells": {"U 6d": {"electrons_per_atom": 1.5, "centre_eV": -3.96, "lower_mark_eV": -5.8, "upper_mark_eV": -2.4}, "U 5f": {"electrons_per_atom": 2.5, "centre_eV": -1.51, "lower_mark_eV": -3.8, "upper_mark_eV": 0.0}, "Ge 4s": {"electrons_per_atom": 0.6, "centre_eV": -7.94, "lower_mark_eV": -14.2, "upper_mark_eV": -6.8}, "Ge 4p": {"electrons_per_atom": 0.9, "centre_eV": -4.74, "lower_mark_eV": -5.4, "upper_mark_eV": -3.2}, "O 2p": {"electrons_per_atom": 4.8, "centre_eV": -2.97, "lower_mark_eV": -5.4, "upper_mark_eV": -1.6}}, "shares_within_0.3_eV_of_the_valence_band_top_percent": {"U 5f": 99, "O 2p": 1}, "shares_within_0.3_eV_of_the_conduction_band_bottom_percent": {"U 5f": 89, "O 2p": 6, "Ge 4s": 1, "U 6d": 1, "the rest": 3}, "shares_of_the_highest_filled_state_percent": {"U 5f": 99, "O 2p": 1}, "shares_of_the_lowest_empty_state_percent": {"U 5f": 91, "O 2p": 4, "Ge 4s": 1, "the rest": 4}}, "ground_state": {"method": "r²SCAN+U", "program": "dft", "energy_above_hull_meV_per_atom": 43, "magnetic_order": "antiferromagnetic"}, "notes_on_the_results": {"notes": ["The remaining notes are on the crystal's structure and ground state.", "The electrons with a U may settle in several states, and this is the lowest that a search found in this cell."]}, "run_times": {"this_property": ["r²SCAN+U single point with density of states (16 atoms, 100 k-points, 968-point k-mesh for the density of states, spin-polarised): 2.1 min on 16 vCPUs (Intel Xeon)."]}}